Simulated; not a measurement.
{"formula": "Ba2MoN3", "space_group": "Cmce", "property": "relaxed structure and formation energy", "method": {"name": "r²SCAN", "program": "dft", "known_error": "On compounds other than oxides and halides in our tests, it missed measured formation enthalpies by 0.06 eV per atom and volumes by 1.6% on average. Its competing phases and elements may have used any of our builds. Put on one zero, their energies agreed within 0.13 meV per atom in nine of ten, but about one magnetic run in fifty ended in another state."}, "notes": ["A learned potential took the relaxation's first steps, and DFT finished it. No distortion of lower symmetry was looked for, except any that an order of spins or orbitals brings, so the crystal may be unstable against one.", "The hull is built from a list of measured and predicted phases of these elements, in the same method. Most of those were relaxed by a learned potential and then loosely by DFT, which in a few left the potential's cell as it was.", "In our tests the cohesive energies of 22 transition metals missed by 0.4 eV per atom on average, and a compound carries its elements' errors in proportion.", "The states at the Fermi level are averaged over about 0.1 eV.", "A label such as Ba1 counts that element's sites, in the structure's order.", "The formation energy is relative to bcc Ba, bcc Mo and N₂ molecules.", "Our list of phases has no other structure of this formula, so none was compared.", "The relaxed crystal is itself among the listed phases, one from the Materials Project."], "structure": {"cell": {"a": 6.05, "b": 11.759, "c": 13.282}, "sites": [["Ba", "8f", 0, 0.0644, 0.1349], ["Ba", "8f", 0, 0.1399, 0.5853], ["Mo", "8f", 0, 0.2409, 0.3379], ["N", "8e", 0.25, 0.2682, 0.25], ["N", "8f", 0, 0.0904, 0.3759], ["N", "8f", 0, 0.1577, 0.946]], "relaxed_in": "r²SCAN", "before_relaxation": {"source": "a calculated one from the Materials Project", "space_group": "Cmce", "cell": {"a": 6.106, "b": 11.881, "c": 13.391}, "sites": [["Ba", "8f", 0, 0.0623, 0.1352], ["Ba", "8f", 0, 0.1412, 0.5856], ["Mo", "8f", 0, 0.2403, 0.3379], ["N", "8e", 0.25, 0.2678, 0.25], ["N", "8f", 0, 0.0892, 0.3751], ["N", "8f", 0, 0.1601, 0.9478]]}}, "values": {"formation_energy_eV_per_atom": -0.998, "energy_above_hull_meV_per_atom": 32, "cohesive_energy_eV_per_atom": 5.01, "band_gap_eV": 0.0, "states_at_fermi_level_per_eV_per_atom": 0.37, "unenhanced_sommerfeld_coefficient_mJ_per_K2_per_mol_of_atoms": 0.88, "density_g_per_cm3": 5.8, "volume_Å3_per_atom": 19.69, "magnetic_order": "none", "dimensions_of_bonding": 3, "is_polar": false, "nearest_neighbours_Å": {"Mo–N": 1.84, "Ba–N": 2.74}, "neighbours": {"Ba1": "7 N at 2.74 to 3.22 Å", "Ba2": "7 N at 2.76 to 3.06 Å", "Mo": "4 N (1 at 1.84, 1 at 1.87 and 2 at 1.94 Å) [MoN₄ tetrahedron, angles 103 to 114°]", "N1": "2 Mo at 1.94 Å (161° apart) and 4 Ba (2 at 2.87 and 2 at 3.22 Å)", "N2": "1 Mo at 1.84 Å and 5 Ba at 2.76 to 3.22 Å", "N3": "1 Mo at 1.87 Å and 5 Ba at 2.74 to 3.06 Å"}, "shortest_distances_of_other_pairs_Å": {"Ba–Mo": 3.4, "Ba–Ba": 3.54, "Mo–Mo": 3.82}, "lowest_mixture_of_other_formulas": [{"formula": "Ba5Mo2N7", "space_group": "P-1", "share_of_atoms": 0.933, "formation_energy_eV_per_atom": -1.064, "structure_is_by_analogy": true}, {"formula": "Mo5N6", "space_group": "P6_3/mcm", "share_of_atoms": 0.061, "formation_energy_eV_per_atom": -0.595, "structure_is_by_analogy": true}, {"formula": "Mo", "share_of_atoms": 0.006}], "energy_above_that_mixture_meV_per_atom": 32}, "notes_on_the_results": {"notes": ["Through its 7 N, Ba1 shares faces with 3 Ba and 1 Mo, edges with 5 Ba and 2 Mo, and corners with 7 Ba and 2 Mo. Through its 7 N, Ba2 shares a face with 1 Ba, edges with 7 Ba and 4 Mo, and corners with 9 Ba and 1 Mo. Through its 4 N, Mo shares a face with 1 Ba, edges with 6 Ba, and corners with 3 Ba and 2 Mo (Mo–N–Mo 161°).", "No lower state came from starting with parallel or opposed spins."]}, "run_times": {"relaxation_and_ground_state": ["The learned potential PET-MAD, first guess at the structure, which DFT may not use (24 atoms): 11 s on 4 vCPUs (AMD EPYC).", "r²SCAN single point, 6 runs (24 atoms): from 14 s (80 k-points, light settings) to 99 s (240 k-points) on 4 vCPUs, summing to 4.0 min.", "r²SCAN single point, 2 runs (spin-polarised, light settings): 3 s (24 atoms, 80 k-points) and 4 s (48 atoms, 40 k-points) on one H100 GPU.", "r²SCAN single point, 3 runs (spin-polarised, light settings): from 8 s (24 atoms, 80 k-points) to 23 s (48 atoms, 40 k-points) on 16 vCPUs (AMD EPYC), summing to 42 s.", "r²SCAN relaxation (24 atoms, 108 k-points, 6 steps): 22 s on 16 vCPUs (AMD EPYC).", "r²SCAN single point with band energies (24 atoms, 120 k-points, bands at 108 k-points): 32 s on 16 vCPUs (AMD EPYC).", "Together these used 42 vCPU-minutes and 7 s of an H100."]}}